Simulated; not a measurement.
{"formula": "Ca5MnO6", "space_group": "C2/m", "property": "relaxed structure and formation energy", "method": {"name": "r²SCAN+U (U = 1.7 eV on Mn)", "program": "dft", "known_error": "On oxides and halides with a U in our tests, it missed measured formation enthalpies by 0.03 eV per atom and volumes by 1% on average. Its competing phases and elements may have used any of our builds. Put on one zero, their energies agreed within 0.13 meV per atom in nine of ten, but about one magnetic run in fifty ended in another state."}, "notes": ["A learned potential took the relaxation's first steps, and DFT finished it. No distortion of lower symmetry was looked for, except any that an order of spins or orbitals brings, so the crystal may be unstable against one.", "The hull is built from a list of measured and predicted phases of these elements, in the same method. Most of those were relaxed by a learned potential and then loosely by DFT, which in a few left the potential's cell as it was.", "The energies of the metals with a U, and of O₂, F₂ and Cl₂, each have a shift that is fitted to measured formation enthalpies.", "A label such as Ca1 counts that element's sites, in the structure's order.", "The formation energy is relative to fcc Ca, Mn's fitted energy and O₂'s fitted energy.", "Its gap is called direct or indirect in the zone of the magnetic cell, which is twice as large as the crystal's primitive cell and folds its bands.", "In our tests on oxides of divalent Mn or Ni, the gap in r²SCAN with a U was mostly too narrow, by up to 1.8 eV.", "r²SCAN+U can choose the wrong magnetic order, or give one to a crystal that really has none."], "caution": "Some of these results are doubtful; see the notes after them.", "structure": {"cell": {"a": 5.801, "b": 10.053, "c": 5.796, "beta": 109.44}, "sites": [["Ca", "2a", 0, 0, 0], ["Ca", "4g", 0, 0.3353, 0], ["Ca", "4h", 0, 0.167, 0.5], ["Mn", "2d", 0, 0.5, 0.5], ["O", "4i", 0.2557, 0, 0.745], ["O", "8j", 0.2459, 0.3367, 0.7474]], "relaxed_in": "r²SCAN+U (U = 1.7 eV on Mn)", "before_relaxation": {"source": "a calculated one from the Alexandria database", "space_group": "C2/m", "cell": {"a": 5.854, "b": 10.154, "c": 5.849, "beta": 109.37}, "sites": [["Ca", "2a", 0, 0, 0], ["Ca", "4g", 0, 0.3353, 0], ["Ca", "4h", 0, 0.1671, 0.5], ["Mn", "2d", 0, 0.5, 0.5], ["O", "4i", 0.2556, 0, 0.7451], ["O", "8j", 0.2464, 0.3364, 0.7479]]}}, "values": {"formation_energy_eV_per_atom": -3.057, "energy_above_hull_meV_per_atom": 15, "band_gap_eV": 3.49, "gap_is_direct": false, "least_direct_gap_eV": 3.52, "density_g_per_cm3": 3.66, "volume_Å3_per_atom": 13.28, "magnetic_order": "antiferromagnetic", "kind_of_order_is_decided_in_this_method": false, "net_moment_μB_per_formula_unit": 0.0, "dimensions_of_bonding": 3, "is_polar": false, "nearest_neighbours_Å": {"Mn–O": 2.32, "Ca–O": 2.35}, "neighbours": {"Ca1": "6 O (4 at 2.36 and 2 at 2.42 Å) [CaO₆ octahedron]", "Ca2": "6 O (2 at 2.35, 2 at 2.36 and 2 at 2.42 Å) [CaO₆ octahedron]", "Ca3": "6 O at 2.37 Å [CaO₆ octahedron]", "Mn": "6 O (2 at 2.32 and 4 at 2.33 Å) [MnO₆ octahedron]", "O1": "1 Mn at 2.32 Å and 5 Ca (2 at 2.35, 2 at 2.37 and 1 at 2.42 Å)", "O2": "1 Mn at 2.33 Å and 5 Ca (2 at 2.36, 2 at 2.37 and 1 at 2.42 Å)"}, "shortest_distances_of_other_pairs_Å": {"Ca–Ca": 3.31, "Ca–Mn": 3.34}, "lowest_mixture_of_other_formulas": [{"formula": "CaO", "space_group": "Fm-3m", "share_of_atoms": 0.833, "formation_energy_eV_per_atom": -3.293, "structure_is_from": "the Materials Project"}, {"formula": "MnO", "space_group": "Fm-3m", "share_of_atoms": 0.167, "formation_energy_eV_per_atom": -1.97, "structure_is_from": "the Materials Project"}], "energy_above_that_mixture_meV_per_atom": 15}, "notes_on_the_results": {"notes": ["The lowest orders that were compared lie within 1 meV per magnetic atom of each other, so in this method the crystal would order only below about 10 K, if at all, unless other pairs of spins couple more strongly.", "Through their 6 O, Ca1 and Ca2 each share edges with 10 Ca and 2 Mn, and corners with 4 Ca (Ca–O–Ca 178°) and 2 Mn. Through its 6 O, Ca3 shares edges with 9 Ca and 3 Mn, and corners with 6 Ca (Ca–O–Ca 178°). Through its 6 O, Mn shares edges with 12 Ca, and corners with 6 Ca.", "The magnetic order is undecided, since the lowest states are too close to rank with confidence.", "The gap depends on the order: in r²SCAN+U and on the same k-points, another state, with a net moment of 5.0 μB per formula unit, has a gap that is 0.36 eV narrower.", "Occupations of the d shells' natural orbitals, out of 1 for each spin, with U = 1.7 eV on Mn: Mn, majority 1.00 × 5 and minority 0.09 × 2, 0.03 × 3."]}, "run_times": {"relaxation_and_ground_state": ["The learned potential PET-OMat, first guess at the structure, which DFT may not use (12 atoms): 11 s on 4 vCPUs (AMD EPYC).", "r²SCAN+U single point, 5 runs (spin-polarised): from 13 s (12 atoms, 4×4×4 k-mesh, light settings) to 23 s (24 atoms, 32 k-points, light settings) on 4 vCPUs (AMD EPYC), summing to 94 s.", "r²SCAN+U single point, 4 runs (spin-polarised): from 9 s (24 atoms, 32 k-points, light settings) to 25 s (24 atoms, 147 k-points) on 16 vCPUs (AMD EPYC), summing to 56 s.", "r²SCAN+U relaxation (12 atoms, 4×4×4 k-mesh, spin-polarised, 4 steps): 10 s on 16 vCPUs (AMD EPYC).", "r²SCAN+U single point with band energies, 2 runs (24 atoms, 147 k-points, spin-polarised): 33 s (bands at 28 k-points) and 44 s (bands at 69 k-points) on 16 vCPUs (AMD EPYC).", "Together these used 45 vCPU-minutes."]}}